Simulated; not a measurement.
{"formula": "HfNbS4", "space_group": "P2/m", "property": "relaxed structure and formation energy", "method": {"name": "r²SCAN+rVV10", "program": "dft", "known_error": "On layered crystals in our tests, it missed measured formation enthalpies by 0.08 eV per atom and volumes by 1.9% on average. Its competing phases and elements may have used any of our builds. Put on one zero, their energies agreed within 0.13 meV per atom in nine of ten, but about one magnetic run in fifty ended in another state."}, "notes": ["A learned potential took the relaxation's first steps, and DFT finished it. No distortion of lower symmetry was looked for, except any that an order of spins or orbitals brings, so the crystal may be unstable against one.", "The values with spin–orbit coupling rest on a further run, with no atom moved. All the others leave it out.", "The hull is built from a list of measured and predicted phases of these elements, in the same method. Most of those were relaxed by a learned potential and then loosely by DFT, which in a few left the potential's cell as it was.", "In our tests the cohesive energies of 22 transition metals missed by 0.4 eV per atom on average, and a compound carries its elements' errors in proportion.", "The states at the Fermi level are averaged over about 0.1 eV.", "A label such as S1 counts that element's sites, in the structure's order.", "The formation energy is relative to hcp Hf, bcc Nb and orthorhombic S₈."], "structure": {"cell": {"a": 6.085, "b": 3.484, "c": 6.33, "beta": 107.83}, "sites": [["Hf", "1a", 0, 0, 0], ["Nb", "1e", 0.5, 0.5, 0], ["S", "2m", 0.2588, 0, 0.754], ["S", "2n", 0.2526, 0.5, 0.2475]], "relaxed_in": "r²SCAN+rVV10", "before_relaxation": {"source": "a calculated one from the Alexandria database", "space_group": "P2/m", "cell": {"a": 6.095, "b": 3.5, "c": 6.992, "beta": 106.3}, "sites": [["Hf", "1a", 0, 0, 0], ["Nb", "1e", 0.5, 0.5, 0], ["S", "2m", 0.266, 0, 0.7765], ["S", "2n", 0.2444, 0.5, 0.2244]]}}, "values": {"formation_energy_eV_per_atom": -1.444, "energy_above_hull_meV_per_atom": 71, "cohesive_energy_eV_per_atom": 5.74, "band_gap_eV": 0.0, "states_at_fermi_level_per_eV_per_atom": 0.38, "unenhanced_sommerfeld_coefficient_mJ_per_K2_per_mol_of_atoms": 0.9, "density_g_per_cm3": 5.19, "volume_Å3_per_atom": 21.29, "magnetic_order": "none", "list_of_orders": [{"order": "spins opposed in all of the Nb–Nb pairs at 6.09 Å (0.2 μB on Nb)", "energy_meV_per_magnetic_atom": -2.9}, {"order": "no moments", "energy_meV_per_magnetic_atom": 0}], "formation_energy_with_spin_orbit_eV_per_atom": -1.443, "band_gap_with_spin_orbit_eV": 0.0, "states_at_fermi_level_with_spin_orbit_per_eV_per_atom": 0.38, "dimensions_of_bonding": 2, "is_polar": false, "nearest_neighbours_Å": {"Nb–S": 2.48, "Hf–S": 2.53}, "neighbours": {"Hf": "6 S at 2.53 Å [HfS₆ octahedron]", "Nb": "6 S (2 at 2.48 and 4 at 2.49 Å) [NbS₆ octahedron]", "S1": "2 Nb at 2.49 Å and 1 Hf at 2.53 Å", "S2": "1 Nb at 2.48 Å and 2 Hf at 2.53 Å"}, "shortest_distances_of_other_pairs_Å": {"Hf–Hf": 3.48, "Nb–Nb": 3.48, "Hf–Nb": 3.51}, "lowest_mixture_of_other_formulas": [{"formula": "HfS2", "space_group": "P-3m1", "share_of_atoms": 0.5, "formation_energy_eV_per_atom": -1.806, "structure_is_from": "the Materials Project"}, {"formula": "NbS2", "space_group": "P6_3/mmc", "share_of_atoms": 0.5, "formation_energy_eV_per_atom": -1.225, "structure_is_from": "the Materials Project"}], "energy_above_that_mixture_meV_per_atom": 71}, "notes_on_the_results": {"notes": ["Through its 6 S, Hf shares edges with 2 Hf and 4 Nb. Through its 6 S, Nb shares edges with 4 Hf and 2 Nb.", "The strongest bonds, judged by their lengths, form layers, and the shortest contact between those is S–S at 3.64 Å.", "Another structure of this formula, one built by analogy in space group C2/m, lies 7 meV per atom below the crystal. That structure has a formation energy of −1.451 eV per atom and 20.8 Å³ per atom, and is listed with 6 atoms in its primitive cell. On its own mesh of k-points, that structure's gap is zero in r²SCAN+rVV10.", "This is the lowest state found from ten collinear starts. The list's distances and energies, per Nb, are from rougher runs with fewer k-points, on the structure relaxed from parallel spins. With the two compared states relaxed and with the full k-points, none of them keeps its moments."]}, "run_times": {"relaxation_and_ground_state": ["The learned potential PET-MAD, first guess at the structure, which DFT may not use (6 atoms): 13 s on 4 vCPUs (AMD EPYC).", "r²SCAN+rVV10 single point, 11 runs (6 atoms): from 8 s (240 k-points, light settings) to 18 s (240 k-points, spin-polarised, light settings) on 4 vCPUs (Intel Xeon), summing to 2.1 min.", "r²SCAN+rVV10 single point, 7 runs (12 atoms, spin-polarised, light settings): from 8 s (120 k-points) to 14 s (5×5×5 k-mesh) on 16 vCPUs (AMD EPYC), summing to 69 s.", "r²SCAN+rVV10 relaxation, 6 runs: from 15 s (6 atoms, 686 k-points, 6 steps) to 37 s (12 atoms, 336 k-points, spin-polarised, 4 steps) on 16 vCPUs, summing to 2.4 min.", "r²SCAN+rVV10 single point with band energies (6 atoms, 336 k-points, bands at 487 k-points): 8 s on 16 vCPUs (AMD EPYC).", "r²SCAN+rVV10 single point with density of states (6 atoms, 150 k-points, 1,200-point k-mesh for the density of states): 5 s on 16 vCPUs (AMD EPYC).", "r²SCAN+rVV10+SOC single point with density of states (6 atoms, 150 k-points, 1,200-point k-mesh for the density of states): 19 s on 16 vCPUs (AMD EPYC).", "Together these used 75 vCPU-minutes."]}}